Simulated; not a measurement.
{"formula": "RbDyS2", "space_group": "R-3m", "property": "point defect", "of": {"defect": "Cl on S's site"}, "method": {"name": "r²SCAN+rVV10 supercell at one k-point, searched from several starting structures in PBEsol, corrected for its size, and set against HSE06's band edges", "program": "VASP 6.6.1, with our DFT code for the band edges and the permittivity, and pydefect 0.10.1 for the correction"}, "notes": ["Charges from +1 to −1 were calculated, in a supercell of 48 atoms whose images lie 11.3 Å apart. There, at one mean-value k-point, away from Γ, VASP relaxed ten defect structures with PBEsol, and then, with r²SCAN+rVV10, the best at each charge that the defect held. A relaxation stops, often at its first step in the second functional, once it is predicted to gain under 4 meV more in the first or 8 meV in the second, and that gain is counted. One that runs out of steps may have up to 50 meV left. The size correction (after Kumagai and Oba) uses a static permittivity of 7.3 to 13.0 by axis.", "The competing phases have Dy only as trivalent, so a real phase with another valence could raise the defect's least cost.", "The remaining notes are on the crystal's structure and ground state.", "Dy is calculated as trivalent, with its 4f electrons held in the core, so their moment and levels are left out. Its PAW file is pslibrary's, regenerated with an added f projector that was set by agreement with VASP.", "The gap in r²SCAN+rVV10 is usually too narrow, but the 4f levels that are left out, above all Pr's and Tb's, can really lie inside a wide gap, and make the real one narrower still."], "caution": "Some of these results are doubtful; see the notes after them.", "values": {"host_band_gap_eV": 3.19, "stable_charges": [1, 0], "transition_levels": [{"charges": "+1/0", "above_valence_band_eV": 3.13, "below_conduction_band_eV": 0.06, "kind": "shallow donor"}], "formation_energy_with_fermi_level_at_valence_band_top_eV": {"+1": -1.93, "0": 1.21}, "formation_energy_with_fermi_level_in_mid_gap_eV": -0.33, "growth_for_these_energies": {"favours_the_defect": "most", "chemical_potentials_from_elements_at_0_K_eV": {"Cl": -3.78, "S": -3.29}, "in_equilibrium_with": ["solid RbCl from the Materials Project", "solid DyS from the Materials Project"]}}, "structure": {"cell": {"a": 4.036, "c": 22.828}, "sites": [["Rb", "3a", 0, 0, 0], ["Dy", "3b", 0, 0, 0.5], ["S", "6c", 0, 0, 0.2312]], "relaxed_in": "r²SCAN+rVV10", "starting_structure": "a measured one from the Crystallography Open Database"}, "ground_state": {"method": "r²SCAN+rVV10", "program": "our DFT code", "energy_above_hull_meV_per_atom": 0, "magnetic_order_without_4f_moments": "none"}, "notes_on_the_results": {"notes": ["Aligned by the mean electrostatic potential, HSE06's valence-band top lies 0.36 eV below r²SCAN+rVV10's, and its conduction-band bottom 0.23 eV above r²SCAN+rVV10's, whose gap is 2.61 eV with the supercell's settings. The 4f electrons of Dy are held in the core, so any band edge, level or trapping that they would bring is left out. Unless it is said below, a deep level stays put while those edges move, so its depth changes by that edge's shift.", "The level (+1/0) is shallow: no deeper state of its electron was found by a search that began in PBEsol, and a hydrogen-like model with a calculated band mass of 0.51 free-electron masses binds it by roughly 0.061 eV.", "At a charge of +1, it has 3 Dy at 2.91 Å and 3 Rb at 3.34 Å, where S had 3 Dy at 2.76 Å and 3 Rb at 3.30 Å.", "At a charge of −1 the extra electrons spread widely from each of the search's usual starting structures that settled in PBEsol, whose conduction band lies too low. So four distorted starting structures were relaxed again at a k-point where that band lies 0.28 eV higher. None gave a settled structure with those electrons localised in the gap. A DX centre isn't ruled out.", "Cl₂ is taken as no richer than at 1000 K and 1 bar, and all else is at 0 K. With the Fermi level less than 1.93 eV above the valence-band top its energy is below zero, so it would form until it had pushed the Fermi level back.", "Only the nearest neighbours are listed, so longer bonds may be left out. HSE06 often makes so wide a gap too narrow, by a few tenths of an eV or, in the widest, by over 2 eV, so levels may lie further from one edge or both than is given, and one just inside the true gap may be missed. The edges' error also passes into the formation energies of charged states, and of those with a shallow or localised carrier."], "on_the_method": {"known_error": "Twenty donors' levels were 0.15 eV from measured ones on average, but the seven deeper than 0.1 eV were 0.4 off and the worst 1.4; formation energies were 0.5 eV off for Schottky and Frenkel pairs, nearly all in halides, and a like calculation of neutral oxygen vacancies was 0.8 eV off."}}, "run_times": {"this_property": ["Our DFT code, r²SCAN single point, 2 runs (4 atoms): 5 s (100 k-points) and 6 s (432 k-points) on 4 vCPUs (AMD EPYC).", "Our DFT code, r²SCAN single point with band energies, 3 runs (4 atoms): from 5 s (100 k-points, bands at 8 k-points) to 6 s (196 k-points, bands at 4 k-points) on 4 vCPUs (AMD EPYC), summing to 17 s.", "Our DFT code, HSE06 single point (4 atoms, 100 k-points): 11 s on 16 vCPUs (AMD EPYC).", "Our DFT code, r²SCAN DFPT Γ-point phonons, permittivity and Born charges with their ground state (4 atoms, 100 k-points, 240-point k-mesh for the field's response in a reduced basis, 1,400-point k-mesh for the sum of the electric susceptibility): 2.7 min on 4 vCPUs (AMD EPYC).", "pydefect, finite-size charge corrections, 9 runs: 2 s each on 4 vCPUs (AMD EPYC), summing to 18 s.", "Its runs, timed or not, include those on the perfect crystal, and any on an element, but not those behind its hull of competing phases."]}}